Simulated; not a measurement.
{"formula": "ScZnIn2", "space_group": "Cmcm", "property": "Bader charges", "method": {"name": "r²SCAN, with Bader's analysis of the density", "program": "our DFT code", "known_error": "In our tests on over 100 crystals, our DFT code's and VASP's mean charges of an element differed by 0.01 e in the median, and by about 0.3 e at most, in perchlorates, where our DFT code's match a calculation with all the electrons."}, "notes": ["A Bader charge is not an oxidation state: in a salt it's usually smaller, and in an alloy it also counts how the atoms share the space.", "Our own script averages the atoms' charges, and gives any maximum of the density on a bond between two like atoms of a non-metal or metalloid to those atoms.", "Electrons between the atoms, as in an electride, count as an atom's unless the density has a maximum there."], "values": {"mean_charges_e": {"Sc": 1.39, "Zn": -0.38, "In": -0.51}, "mean_basin_volumes_Å3": {"Sc": 12.7, "Zn": 19.3, "In": 24.9}}, "structure": {"cell": {"a": 6.241, "b": 10.453, "c": 5.019}, "sites": [["Sc", "4c", 0, 0.1646, 0.25], ["Zn", "4c", 0, 0.6697, 0.25], ["In", "8g", 0.2401, 0.4134, 0.25]], "relaxed_in": "r²SCAN", "starting_structure": "a calculated one from the Open Quantum Materials Database"}, "ground_state": {"method": "r²SCAN", "program": "our DFT code", "energy_above_hull_meV_per_atom": 65, "magnetic_order": "none"}, "notes_on_the_results": {"notes": ["The remaining notes are on the crystal's structure and ground state.", "The crystal lies 65 meV per atom above another structure of this formula, one from Alexandria in space group P4/mmm."]}, "run_times": {"this_property": ["Our DFT code, r²SCAN single point with Bader charges (8 atoms, 576 k-points): 29 s on 4 vCPUs (Intel Xeon)."]}}